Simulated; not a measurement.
{"formula": "PdSn2Cl6", "space_group": "P2_1/c", "property": "relaxed structure and formation energy", "method": {"name": "r²SCAN+rVV10", "program": "dft", "known_error": "On layered crystals in our tests, it missed measured formation enthalpies by 0.08 eV per atom and volumes by 1.9% on average. Its competing phases and elements may have used any of our builds. Put on one zero, their energies agreed within 0.13 meV per atom in nine of ten, but about one magnetic run in fifty ended in another state."}, "notes": ["A learned potential took the relaxation's first steps, and DFT finished it. No distortion of lower symmetry was looked for, except any that an order of spins or orbitals brings, so the crystal may be unstable against one.", "The values with spin–orbit coupling rest on a further run, with no atom moved. All the others leave it out.", "The hull is built from a list of measured and predicted phases of these elements, in the same method. Most of those were relaxed by a learned potential and then loosely by DFT, which in a few left the potential's cell as it was.", "In our tests the cohesive energies of 22 transition metals missed by 0.4 eV per atom on average, and a compound carries its elements' errors in proportion.", "A label such as Cl1 counts that element's sites, in the structure's order.", "The formation energy is relative to fcc Pd (ferromagnetic in r²SCAN+rVV10, unlike the real metal; the moments lower that metal by about 10 meV per Pd atom), grey Sn and Cl₂ molecules.", "Our list of phases has no other structure of this formula, so none was compared.", "In our tests on compounds of Rh, Ir, Pd, Pt or Au with oxygen or a halogen, the gap in r²SCAN+rVV10 was typically 30 to 50% narrower than HSE06's, which may itself be too wide."], "values": {"formation_energy_eV_per_atom": -1.046, "energy_above_hull_meV_per_atom": 44, "cohesive_energy_eV_per_atom": 3.18, "band_gap_eV": 1.55, "gap_is_direct": false, "least_direct_gap_eV": 1.62, "density_g_per_cm3": 4.1, "volume_Å3_per_atom": 25.06, "magnetic_order": "none", "formation_energy_with_spin_orbit_eV_per_atom": -1.039, "band_gap_with_spin_orbit_eV": 1.53, "least_direct_gap_with_spin_orbit_eV": 1.6, "dimensions_of_bonding": 2, "is_polar": false, "nearest_neighbours_Å": {"Pd–Cl": 2.31, "Sn–Cl": 2.62}, "neighbours": {"Pd": "6 Cl (2 at 2.31, 2 at 2.33 and 2 at 3.20 Å) [PdCl₄ square]", "Sn": "6 Cl at 2.62 to 3.26 Å [1 more Cl at 3.36 Å]", "Cl1": "2 Pd at 2.31 and 3.20 Å and 2 Sn at 2.96 and 3.25 Å", "Cl2": "1 Pd at 2.33 Å and 1 Sn at 2.71 Å (Pd–Cl–Sn 109°)", "Cl3": "3 Sn (1 at 2.62, 1 at 2.75 and 1 at 3.26 Å, the nearest two 102° apart)"}, "shortest_distances_of_other_pairs_Å": {"Pd–Sn": 3.79}, "lowest_mixture_of_other_formulas": [{"formula": "SnCl4", "space_group": "P2_1/c", "share_of_atoms": 0.741, "formation_energy_eV_per_atom": -1.183, "structure_is_from": "the Materials Project"}, {"formula": "Pd3Sn", "space_group": "Pm-3m", "share_of_atoms": 0.148, "formation_energy_eV_per_atom": -0.526, "structure_is_from": "the Materials Project"}, {"formula": "SnCl2", "space_group": "Pnma", "share_of_atoms": 0.111, "formation_energy_eV_per_atom": -1.218, "structure_is_from": "the Materials Project"}], "energy_above_that_mixture_meV_per_atom": 44}, "structure": {"cell": {"a": 8.802, "b": 6.056, "c": 8.464, "beta": 90.96}, "sites": [["Pd", "2a", 0, 0, 0], ["Sn", "4e", 0.2788, 0.0356, 0.5829], ["Cl", "4e", 0.0489, 0.1897, 0.3495], ["Cl", "4e", 0.2471, 0.6229, 0.4618], ["Cl", "4e", 0.4389, 0.1211, 0.3313]], "relaxed_in": "r²SCAN+rVV10", "before_relaxation": {"source": "a guess, made by putting other elements into another crystal's structure, and relaxing or resizing it with learned potentials", "space_group": "P2_1/c", "cell": {"a": 8.831, "b": 6.218, "c": 8.547, "beta": 90.6}, "sites": [["Pd", "2a", 0, 0, 0], ["Sn", "4e", 0.2795, 0.0304, 0.5808], ["Cl", "4e", 0.0525, 0.195, 0.3556], ["Cl", "4e", 0.2421, 0.6335, 0.4534], ["Cl", "4e", 0.4416, 0.1316, 0.3371]]}}, "notes_on_the_results": {"notes": ["Through its 6 Cl, Pd shares edges with 2 Sn, and corners with 4 Pd (Pd–Cl–Pd 141°) and 6 Sn. Through its 6 Cl, Sn shares edges with 1 Pd and 2 Sn, and corners with 3 Pd and 4 Sn (Sn–Cl–Sn 115 to 140°).", "The strongest bonds, judged by their lengths, form layers, and the shortest contact between those is Pd–Cl at 3.20 Å.", "No moments survive from a start with parallel spins.", "The band gap is indirect, from a point near k = (0.28, 0, 0.19) to a point near k = (0.5, 0.43, 0). The least direct gap lies at a point near k = (0.5, 0.36, 0). Here k is in the reciprocal axes of the conventional cell."]}, "run_times": {"relaxation_and_ground_state": ["The learned potential PET-MAD, first guess at the structure, which DFT may not use (18 atoms): 10 s on 4 vCPUs (Intel Xeon).", "r²SCAN+rVV10 single point (18 atoms, 24 k-points, spin-polarised): 15 s on 16 vCPUs (Intel Xeon).", "r²SCAN+rVV10 single point (18 atoms, 18 k-points): 11 s on 4 vCPUs (Intel Xeon).", "r²SCAN+rVV10 relaxation, 2 runs (18 atoms): 17 s (24 k-points, 9 steps) and 18 s (90 k-points, 2 steps) on 16 vCPUs (Intel Xeon).", "r²SCAN+rVV10 single point with band energies, 3 runs (18 atoms, 24 k-points): from 18 s (bands at 54 k-points) to 25 s (bands at 98 k-points) on 16 vCPUs (Intel Xeon), summing to 64 s.", "r²SCAN+rVV10+SOC single point with band energies (18 atoms, 18 k-points, bands at 16 k-points): 23 s on 16 vCPUs (Intel Xeon).", "Together these used 38 vCPU-minutes."]}}